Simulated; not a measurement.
{"formula": "ScAm3O6", "space_group": "R-3", "property": "orbital make-up of the electronic states", "method": {"name": "r²SCAN, with Löwdin's projections of the states", "program": "our DFT code", "known_error": "In our tests on 61 crystals, our DFT code and VASP agreed within 0.05 eV on a centre and 1 point on a share nine times in ten, but another choice of orbitals often changes a share by 10 to 60% of itself, and typically moves a centre by 0.1 eV, or by 0.3 for an early metal's d and 0.7 for a metal's p."}, "notes": ["Our DFT code projects the states on free atoms' orbitals, made orthogonal by Löwdin's method, and our own script averages over energy, so counts and shares are approximate.", "A shell's centre is the mean energy of the middle 80% of its filled states, over all its element's atoms, and its marks are the means around their 10% and 90% points. Its count includes its share of the bonds, so a formally empty shell has one too.", "What a shell has below the lowest energy that is counted, as in the 2s bands of N, O and F, is left out, so its count can be short.", "Energies are from the valence-band top, and states are counted down to −12 eV. A shell may have gaps between its marks, so its centre is a mean and needn't be a level. Weight in a distant band can pull a mark far out, and the centre too.", "In reality the 5f states of Am are much changed by spin–orbit coupling and by correlation, which are left out, so their figures are only a rough guide.", "The shares of the highest filled and the lowest empty state are means over any states that are degenerate with them. Those within 0.3 eV can differ, since a flatter band nearby can outweigh that state.", "The rest of the states lies in shells that aren't named, such as most elements' outer s, or in no orbital, as between the atoms. Most metals' empty p shells aren't projected on, so their neighbours' counts and shares take in part of that weight.", "The d shells of Sc and Am are wide enough to take in part of the neighbours' states, so their weight in the filled states can be too high.", "The remaining notes are on the crystal's structure and ground state.", "Nearly all the compounds of Am from which the hull is built are copies of like elements' compounds, so a missing competing phase is likelier than usual.", "A partly filled 5f shell has several states in r²SCAN, and a calculation can end in one that is up to 0.1 eV per atom above the lowest, with another gap and another ranking of the magnetic orders. In our tests against measurement, r²SCAN bound trivalent americium too weakly, by about 0.8 eV for each Am atom, and tetravalent by 0.4. So it can make americium divalent where it really isn't.", "The ground state's moments on americium are the spins alone, without the orbital moments that spin–orbit coupling brings. In trivalent americium, the usual kind, the orbital moment cancels the spin, so americium may really have no moment.", "r²SCAN puts the filled 5f levels of americium too high and the empty ones too low, so the real gap may be much wider than r²SCAN's, as it was by 1.5 to 2 eV in our tests of three dioxides.", "With spin–orbit coupling a gap in r²SCAN is usually too narrow, so it needn't be nearer the real one than the gap without.", "r²SCAN can choose the wrong magnetic order, or give one to a crystal that really has none."], "structure": {"cell": {"a": 9.789, "c": 11.099}, "sites": [["Sc", "3a", 0, 0, 0], ["Sc", "3b", 0, 0, 0.5], ["Am", "18f", 0.0437, 0.2663, 0.2021], ["O", "18f", 0.0315, 0.1856, 0.8841], ["O", "18f", 0.0364, 0.2073, 0.4054]], "relaxed_in": "r²SCAN", "starting_structure": "a guess, made by putting other elements into another crystal's structure, with its cell estimated from like compounds, by learned potentials and a fit to DFT's volumes"}, "values": {"filled_shells": {"Sc 3d": {"electrons_per_atom": 1.2, "centre_eV": -4.53, "lower_mark_eV": -5.4, "upper_mark_eV": -2.9}, "Am 6d": {"electrons_per_atom": 1.2, "centre_eV": -4.55, "lower_mark_eV": -5.5, "upper_mark_eV": -2.8}, "Am 5f": {"electrons_per_atom": 6.2, "centre_eV": -0.9, "lower_mark_eV": -2.8, "upper_mark_eV": -0.3}, "O 2p": {"electrons_per_atom": 4.8, "centre_eV": -4.12, "lower_mark_eV": -5.3, "upper_mark_eV": -3.0}}, "shares_within_0.3_eV_of_the_valence_band_top_percent": {"Am 5f": 83, "O 2p": 13, "Am 6d": 2, "Sc 3d": 1, "the rest": 2}, "shares_within_0.3_eV_of_the_conduction_band_bottom_percent": {"Am 5f": 83, "O 2p": 11, "Am 6d": 3, "Sc 3d": 2, "the rest": 2}, "shares_of_the_highest_filled_state_percent": {"Am 5f": 80, "O 2p": 17, "Am 6d": 2, "the rest": 2}, "shares_of_the_lowest_empty_state_percent": {"Am 5f": 85, "O 2p": 8, "Am 6d": 3, "Sc 3d": 2, "the rest": 2}, "other_spins_edge_below_the_valence_band_top_eV": 2.7, "other_spins_edge_above_the_conduction_band_bottom_eV": 1.54, "top_and_bottom_have_opposite_spins": false}, "ground_state": {"method": "r²SCAN", "program": "our DFT code", "energy_above_hull_meV_per_atom": 36, "magnetic_order": "ferromagnetic"}, "run_times": {"this_property": ["Our DFT code, r²SCAN single point with density of states (20 atoms, 5×5×5 k-mesh, 9×9×9 k-mesh for the density of states, spin-polarised): 4.1 min on 16 vCPUs (Intel Xeon)."]}}